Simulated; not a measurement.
{"material": "amorphous SiO₂/largely crystalline HfO₂ with an oxide layer of 50% Ga and 50% Sc", "family": "dipole layers between amorphous silica and largely crystalline hafnia", "design": {"dopant": "Ga", "codopant": "Sc", "share": 50}, "added_cations_1e14_per_cm2": {"Ga": 3.63, "Sc": 3.63}, "method": "Learned potentials made this structure. NEP89 quenched the two films, and PET-MAD relaxed them, and then, with every mass set to 25 u, melted the middle of the stack at 5000 K, held it at 3200 K for 4.5 ps, cooled it to 1400 K in 9 ps and then to 100 K, and relaxed it. r²SCAN at 500 eV (PAW, Γ point, dipole correction) then relaxed it for up to 12 steps, towards 0.12 eV/Å. Atoms tagged 0 stayed where the potentials put them, and those tagged 2 moved as one body. The undoped stacks' and crystalline oxides' values were calculated beforehand in the DFT code, with the same PAW files. A threshold shift is the vacuum step of a blank, which is the same stack with a layer of HfO₂, less this stack's.", "check_against_measurements": "This method missed its check: for six elements, differences between mean shifts were 0.32 V off, where 0.25 was allowed and predicting no change gives 0.44. That supports a large change's direction, and not its size. The other quantities are unchecked. No measured shift was compared for Ga. Measured with Sc alone, in other stacks: −0.05 V for a whole film of its oxide, with fixed charge taken out (Adachi et al., ECS Transactions 11(4), 157, 2007).", "limits": "There is no silicon channel, gate metal or fixed charge, and the layer was put at the interface by hand. The potentials have no explicit long-range electrostatics. PET-MAD's energies favour large dipoles more than r²SCAN's do, so it probably exaggerates differences between layers. The slab's free faces can set its gap. The melt's height is fixed by an assumed volume for each oxide, which the added thickness mostly repeats.", "note": "This is one small glass. Its step scatters from glass to glass by 0.6 to 1.2 V, depending on the layer, so only the mean of many is a prediction. A state's shares are as the DFT code divides it among the atoms, and another division would give other shares.", "zero_of_the_shifts": "The blank only adds HfO₂ to HfO₂, which should shift nothing, yet its vacuum step lies 0.26 ± 0.05 V from that of the stack with no layer, for an unknown cause. So the zero of these shifts is unsure by about that much, and those from the blank were mostly more negative than the measured ones. This layer's mean shift is negative from the blank and positive from the stack with no layer, so the calculation doesn't show which way it moves a threshold.", "threshold_shift_of_all_cells_V": {"mean": -0.052, "standard_error": 0.061, "cells": 126, "mean_from_the_stack_with_no_layer": 0.207}, "r2SCAN": {"vacuum_step_hafnia_less_silica_eV": -1.311, "slab_gap_eV": 4.156, "highest_filled_state_shares": {"Si": 0.0, "O": 0.95, "Hf": 0.05, "Sc": 0.0, "Ga": 0.0}, "lowest_empty_state_shares": {"Si": 0.01, "O": 0.49, "Hf": 0.3, "Sc": 0.1, "Ga": 0.09}, "threshold_shift_V": -0.233, "largest_force_left_eV_per_angstrom": 0.1, "dopants": {"Ga": {"effective_coordination_number": 4.14, "oxygen_bond_angstrom": 1.86, "share_of_its_oxygens_on_Si": 0.38, "share_of_its_oxygens_on_Hf": 0.46}, "Sc": {"effective_coordination_number": 4.35, "oxygen_bond_angstrom": 2.048, "share_of_its_oxygens_on_Si": 0.17, "share_of_its_oxygens_on_Hf": 0.89}}, "Si_O_Si_bridges": 43, "oxygens_on_one_Si": 10, "O_O_bonds": 0}, "structure_from_the_learned_potentials": {"cell_angstrom": [10.5, 10.5, 29.0], "elements": "Si O Si Si Si O O O O Si O O Si O O O O O Si O O Si O O Si Si O Si O Si O O O O Si O O Si O Si O O O Si Si O Si Si Si O Si O O O Si O O O O O O O O Si O O O O O Si O O Hf O Hf O O O O O O Hf O O O Hf Hf O Hf O O Hf Hf Hf O O Hf O Hf O O Hf Hf Hf O Hf O O O Hf O O Hf Hf Hf O O O O O O Hf O O Hf O O O O O O O O O O Hf O O Hf Hf O O O O Sc O O Sc Ga O O Ga O O O Ga O O Sc O O O Sc Ga", "tags": "00001001110001000001110011011001110110111000011011000011100110111100100022121212221221212222211121112112212222112212212112211122222111111211111111111111111111111111", "positions_angstrom": [[8.664, 9.329, 6.441], [10.185, 8.838, 6.38], [7.684, 6.596, 6.294], [7.259, 2.282, 8.72], [7.654, 8.543, 11.837], [2.057, 10.131, 6.362], [5.978, 1.662, 7.926], [2.338, 5.709, 11.267], [4.024, 6.91, 12.793], [2.783, 2.38, 9.283], [9.453, 3.037, 5.447], [3.985, 9.291, 7.837], [4.941, 5.082, 6.467], [9.972, 9.968, 9.725], [10.035, 4.465, 7.696], [1.264, 8.725, 8.426], [8.048, 9.364, 7.961], [1.68, 3.224, 8.493], [7.469, 8.053, 8.76], [3.752, 10.066, 12.556], [3.683, 7.492, 10.052], [2.158, 9.888, 12.464], [6.226, 5.941, 5.951], [8.746, 0.332, 5.831], [5.213, 4.386, 9.438], [3.808, 6.385, 11.268], [8.416, 2.32, 7.604], [9.011, 0.421, 10.599], [4.134, 3.188, 9.546], [5.539, 1.998, 6.38], [4.389, 0.881, 6.11], [0.095, 5.803, 12.615], [0.354, 7.495, 10.571], [7.868, 1.272, 9.846], [3.386, 0.126, 7.151], [2.124, 2.113, 10.753], [0.292, 4.912, 10.077], [2.026, 5.938, 6.315], [8.415, 10.018, 11.804], [5.13, 10.112, 11.678], [6.704, 3.682, 9.371], [6.88, 1.986, 5.458], [7.811, 8.13, 5.693], [4.512, 8.522, 9.138], [0.859, 4.606, 8.61], [9.984, 1.501, 11.356], [0.98, 2.011, 11.838], [1.22, 8.806, 6.804], [0.734, 6.032, 11.171], [4.975, 5.35, 10.738], [9.922, 4.499, 6.067], [8.8, 5.603, 5.672], [1.813, 5.718, 7.915], [5.887, 7.891, 8.62], [3.65, 3.727, 15.269], [0.432, 3.126, 12.851], [6.103, 8.891, 12.16], [4.932, 5.23, 8.071], [3.539, 5.602, 5.849], [1.769, 9.642, 10.905], [1.352, 0.78, 12.887], [0.9, 5.006, 5.551], [4.833, 9.814, 10.12], [0.709, 8.924, 9.912], [7.867, 8.017, 10.304], [8.168, 7.463, 12.873], [4.967, 3.49, 6.156], [1.839, 7.519, 6.061], [9.314, 7.83, 15.752], [8.409, 1.913, 6.033], [7.998, 6.759, 7.908], [3.024, 1.074, 8.395], [6.321, 5.186, 22.027], [7.432, 3.436, 21.736], [7.408, 1.617, 18.38], [10.154, 10.434, 21.539], [4.809, 2.614, 14.8], [7.763, 1.687, 23.55], [3.17, 0.266, 16.77], [4.954, 1.683, 23.503], [10.153, 3.429, 21.535], [3.656, 10.433, 23.126], [1.705, 8.768, 13.496], [2.184, 10.432, 21.734], [7.434, 10.438, 21.737], [4.667, 6.965, 19.48], [1.069, 1.683, 22.016], [6.22, 5.03, 19.802], [1.071, 8.683, 22.018], [2.512, 8.684, 23.548], [2.512, 1.686, 23.542], [8.909, 3.433, 23.124], [1.071, 5.182, 22.017], [1.912, 1.72, 17.929], [8.526, 0.105, 17.552], [0.676, 3.388, 17.73], [6.322, 8.687, 22.025], [3.687, 5.181, 19.285], [10.301, 7.027, 19.372], [5.912, 3.163, 17.77], [4.905, 10.436, 21.543], [7.898, 9.617, 15.883], [4.777, 1.368, 16.549], [8.908, 10.436, 23.126], [7.765, 5.184, 23.553], [9.674, 1.519, 13.831], [10.206, 1.684, 23.495], [4.955, 5.185, 23.501], [2.183, 6.933, 21.735], [6.318, 1.686, 22.026], [10.43, 2.06, 15.51], [7.127, 5.528, 15.965], [3.657, 6.932, 23.127], [3.654, 3.433, 23.126], [9.95, 10.205, 19.325], [10.152, 6.932, 21.535], [4.955, 8.683, 23.498], [0.877, 8.713, 19.951], [2.512, 5.183, 23.547], [8.984, 8.498, 19.146], [6.125, 1.725, 19.964], [8.911, 6.934, 23.126], [7.765, 8.69, 23.552], [0.97, 1.902, 19.79], [10.082, 3.514, 19.434], [6.736, 8.046, 15.236], [4.904, 6.934, 21.542], [10.207, 5.182, 23.492], [4.904, 3.434, 21.543], [2.184, 3.435, 21.73], [10.207, 8.679, 23.494], [0.948, 7.291, 17.611], [8.931, 5.485, 18.755], [5.908, 8.626, 19.966], [3.635, 1.753, 18.995], [5.319, 6.815, 15.923], [0.691, 5.156, 19.952], [7.433, 6.937, 21.742], [4.674, 3.49, 19.466], [7.185, 5.001, 17.917], [8.068, 2.549, 13.753], [8.934, 1.633, 19.642], [9.994, 5.06, 15.346], [4.368, 5.14, 15.529], [6.316, 1.729, 13.743], [1.617, 6.321, 14.822], [3.629, 7.965, 15.768], [8.263, 6.615, 14.615], [2.839, 7.486, 14.103], [3.599, 8.57, 18.818], [5.784, 6.685, 17.825], [0.296, 6.755, 16.0], [2.466, 3.804, 14.226], [5.798, 1.024, 12.023], [8.936, 10.32, 14.47], [0.953, 4.751, 13.852], [0.916, 10.433, 17.909], [6.327, 0.511, 15.379], [4.847, 10.25, 19.5], [5.867, 0.289, 17.864], [8.482, 3.287, 17.601], [3.247, 2.924, 16.668], [2.343, 8.922, 17.366], [9.906, 3.524, 16.372]]}, "structure_after_r2SCAN": {"cell_angstrom": [10.5, 10.5, 29.0], "elements": "Si O Si Si Si O O O O Si O O Si O O O O O Si O O Si O O Si Si O Si O Si O O O O Si O O Si O Si O O O Si Si O Si Si Si O Si O O O Si O O O O O O O O Si O O O O O Si O O Hf O Hf O O O O O O Hf O O O Hf Hf O Hf O O Hf Hf Hf O O Hf O Hf O O Hf Hf Hf O Hf O O O Hf O O Hf Hf Hf O O O O O O Hf O O Hf O O O O O O O O O O Hf O O Hf Hf O O O O Sc O O Sc Ga O O Ga O O O Ga O O Sc O O O Sc Ga", "tags": "00001001110001000001110011011001110110111000011011000011100110111100100022121212221221212222211121112112212222112212212112211122222111111211111111111111111111111111", "positions_angstrom": [[8.664, 9.329, 6.441], [10.185, 8.838, 6.38], [7.684, 6.596, 6.294], [7.259, 2.282, 8.72], [7.746, 8.633, 11.833], [2.057, 10.131, 6.362], [5.978, 1.662, 7.926], [2.35, 5.775, 11.407], [4.233, 6.983, 12.684], [2.814, 2.392, 9.254], [9.453, 3.037, 5.447], [3.985, 9.291, 7.837], [4.941, 5.082, 6.467], [10.028, 9.977, 9.729], [10.035, 4.465, 7.696], [1.264, 8.725, 8.426], [8.048, 9.364, 7.961], [1.68, 3.224, 8.493], [7.469, 8.053, 8.76], [3.84, 10.169, 12.525], [3.663, 7.453, 9.987], [2.265, 9.88, 12.452], [6.226, 5.941, 5.951], [8.746, 0.332, 5.831], [5.236, 4.384, 9.418], [3.845, 6.397, 11.235], [8.416, 2.32, 7.604], [9.091, 0.482, 10.571], [4.17, 3.184, 9.479], [5.539, 1.998, 6.38], [4.389, 0.881, 6.11], [0.096, 5.773, 12.68], [0.349, 7.5, 10.604], [7.911, 1.287, 9.833], [3.386, 0.126, 7.151], [2.261, 2.096, 10.746], [0.36, 4.933, 10.1], [2.026, 5.938, 6.315], [8.52, 10.11, 11.814], [5.212, 10.173, 11.647], [6.726, 3.689, 9.365], [6.88, 1.986, 5.458], [7.811, 8.13, 5.693], [4.512, 8.522, 9.138], [0.859, 4.606, 8.61], [10.095, 1.582, 11.24], [1.078, 2.025, 11.779], [1.22, 8.806, 6.804], [0.734, 6.05, 11.23], [4.974, 5.321, 10.723], [9.922, 4.499, 6.067], [8.8, 5.603, 5.672], [1.813, 5.718, 7.915], [5.887, 7.891, 8.62], [3.967, 3.617, 15.179], [0.628, 3.141, 12.817], [6.217, 9.012, 12.212], [4.932, 5.23, 8.071], [3.539, 5.602, 5.849], [1.848, 9.572, 10.911], [1.384, 0.744, 12.814], [0.9, 5.006, 5.551], [4.866, 9.778, 10.127], [0.744, 8.915, 9.926], [7.875, 8.093, 10.297], [8.339, 7.532, 12.791], [4.967, 3.49, 6.156], [1.839, 7.519, 6.061], [9.636, 7.698, 15.668], [8.409, 1.913, 6.033], [7.998, 6.759, 7.908], [3.024, 1.074, 8.395], [6.91, 5.012, 21.902], [8.022, 3.262, 21.611], [7.966, 1.458, 18.263], [10.743, 10.26, 21.414], [5.113, 2.512, 14.688], [8.353, 1.513, 23.425], [3.688, 0.154, 16.708], [5.544, 1.51, 23.377], [10.742, 3.255, 21.409], [4.246, 10.259, 23.0], [1.922, 8.785, 13.549], [2.774, 10.259, 21.608], [8.024, 10.264, 21.612], [5.186, 6.837, 19.375], [1.658, 1.509, 21.89], [6.828, 4.826, 19.649], [1.66, 8.509, 21.893], [3.102, 8.51, 23.423], [3.101, 1.512, 23.416], [9.498, 3.259, 22.998], [1.66, 5.008, 21.892], [2.449, 1.567, 17.85], [9.033, -0.091, 17.476], [1.184, 3.206, 17.618], [6.911, 8.514, 21.9], [4.255, 5.027, 19.24], [10.831, 6.868, 19.247], [6.416, 2.99, 17.61], [5.494, 10.262, 21.417], [8.2, 9.5, 15.838], [5.268, 1.321, 16.485], [9.497, 10.262, 23.0], [8.355, 5.01, 23.427], [9.925, 1.376, 13.819], [10.796, 1.51, 23.37], [5.544, 5.011, 23.376], [2.772, 6.759, 21.609], [6.908, 1.513, 21.901], [10.725, 1.893, 15.459], [7.515, 5.402, 15.77], [4.247, 6.758, 23.001], [4.244, 3.259, 23.0], [10.474, 10.031, 19.223], [10.741, 6.758, 21.41], [5.544, 8.509, 23.373], [1.443, 8.545, 19.811], [3.101, 5.009, 23.422], [9.501, 8.337, 19.129], [6.696, 1.556, 19.836], [9.5, 6.76, 23.001], [8.354, 8.516, 23.427], [1.544, 1.768, 19.696], [10.626, 3.345, 19.325], [7.077, 7.941, 15.165], [5.493, 6.76, 21.417], [10.796, 5.008, 23.366], [5.493, 3.26, 21.418], [2.773, 3.261, 21.605], [10.796, 8.505, 23.369], [1.41, 7.206, 17.466], [9.47, 5.416, 18.492], [6.47, 8.455, 19.83], [4.221, 1.597, 18.863], [5.702, 6.664, 15.805], [1.206, 4.992, 19.824], [8.022, 6.763, 21.617], [5.25, 3.341, 19.355], [7.699, 4.878, 17.735], [8.342, 2.438, 13.673], [9.497, 1.468, 19.526], [10.404, 4.951, 15.327], [4.703, 5.038, 15.343], [6.583, 1.671, 13.594], [1.926, 6.286, 14.659], [4.009, 7.86, 15.695], [8.653, 6.528, 14.422], [3.134, 7.512, 14.057], [4.142, 8.434, 18.717], [6.214, 6.49, 17.688], [0.65, 6.681, 15.908], [2.682, 3.686, 14.256], [5.88, 1.101, 11.873], [9.267, 10.155, 14.428], [1.221, 4.71, 13.787], [1.421, 10.302, 17.804], [6.711, 0.459, 15.235], [5.409, 10.086, 19.36], [6.42, 0.118, 17.7], [8.983, 3.154, 17.541], [3.695, 2.845, 16.625], [2.834, 8.809, 17.284], [10.396, 3.409, 16.306]]}, "run_times": ["melt and quench of 2 cells with the learned potential PET-MAD, 64 runs (164 atoms): 2,582 to 6,351 s each on 4 vCPUs (AMD EPYC, Intel Xeon).", "r²SCAN relaxation, 127 runs (164 atoms): 113 to 1,102 s each on 16 vCPUs (AMD EPYC, Intel Xeon).", "HSE06 single point, 4 runs (164 atoms): 692 to 893 s each on 16 vCPUs (AMD EPYC, Intel Xeon)."]}